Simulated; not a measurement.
{"formula": "Ge5Si11", "space_group": "P1", "property": "point defect", "of": {"defect": "Sb on Ge's site", "site": ["Ge", "1a", 0.4946, 0.4347, 0.6924]}, "method": {"name": "r²SCAN supercell at one k-point, searched from several starting structures in PBEsol, corrected for its size, and set against HSE06's band edges", "program": "VASP 6.6.1, with our DFT code for the band edges and the permittivity, and pydefect 0.10.1 for the correction", "known_error": "Twenty donors' levels were 0.15 eV from measured ones on average, but the seven deeper than 0.1 eV were 0.4 off and the worst 1.4; formation energies were 0.5 eV off for Schottky and Frenkel pairs, nearly all in halides, and a like calculation of neutral oxygen vacancies was 0.8 eV off."}, "notes": ["Only the nearest neighbours are listed, so longer bonds may be left out."], "caution": "Some of these results are doubtful; see the notes after them.", "structure": {"cell": {"a": 6.746, "b": 10.303, "c": 10.304, "alpha": 81.78, "beta": 83.73, "gamma": 70.9}, "sites": [["Ge", "1a", 0, 0, 0], ["Ge", "1a", 0.0012, 0.2508, 0.2502], ["Ge", "1a", 0.0026, 0.8747, 0.3741], ["Ge", "1a", 0.3693, 0.6746, 0.7389], ["Ge", "1a", 0.3714, 0.4253, 0.4812], ["Ge", "1a", 0.3719, 0.0438, 0.6136], ["Ge", "1a", 0.4946, 0.4347, 0.6924], ["Ge", "1a", 0.5025, 0.1852, 0.4356], ["Ge", "1a", 0.8723, 0.7317, 0.5513], ["Ge", "1a", 0.8784, 0.3564, 0.674], ["Si", "1a", 0.0007, 0.6251, 0.1264], ["Si", "1a", 0.0001, 0.375, 0.8794], ["Si", "1a", 0.3711, 0.2931, 0.8656], ["Si", "1a", 0.3738, 0.547, 0.1103], ["Si", "1a", 0.3793, 0.17, 0.2312], ["Si", "1a", 0.3799, 0.7965, 0.3584], ["Si", "1a", 0.379, 0.9192, 0.9876], ["Si", "1a", 0.4967, 0.8105, 0.562], ["Si", "1a", 0.4994, 0.3132, 0.0637], ["Si", "1a", 0.4984, 0.0608, 0.8182], ["Si", "1a", 0.5018, 0.9369, 0.188], ["Si", "1a", 0.502, 0.5654, 0.3093], ["Si", "1a", 0.5016, 0.6868, 0.9424], ["Si", "1a", 0.8707, 0.2367, 0.0467], ["Si", "1a", 0.8692, 0.9836, 0.7971], ["Si", "1a", 0.8729, 0.8577, 0.1716], ["Si", "1a", 0.8732, 0.4874, 0.2966], ["Si", "1a", 0.874, 0.608, 0.9261], ["Si", "1a", 0.878, 0.1089, 0.4239], ["Si", "1a", 0.9922, 0.7503, 0.7564], ["Si", "1a", 0.9958, 0.4991, 0.4983], ["Si", "1a", 0.9956, 0.1209, 0.6269]], "relaxed_in": "r²SCAN", "starting_structure": "a calculated one from the Open Quantum Materials Database"}, "values": {"host_band_gap_eV": 1.08, "stable_charges": [1, 0], "further_charges_may_be_stable": true, "transition_levels": [{"charges": "+1/0", "above_valence_band_eV": 1.05, "below_conduction_band_eV": 0.02, "kind": "shallow donor"}], "formation_energy_with_fermi_level_at_valence_band_top_eV": {"+1": 0.16, "0": 1.21}, "formation_energy_with_fermi_level_in_mid_gap_eV": 0.7, "growth_for_these_energies": {"favours_the_defect": "most", "chemical_potentials_from_elements_at_0_K_eV": {"Sb": 0.0, "Ge": 0.0}, "in_equilibrium_with": ["the phases into which the crystal would decompose, in its place", "elemental Sb", "elemental Si"]}}, "ground_state": {"method": "r²SCAN", "program": "our DFT code", "energy_above_hull_meV_per_atom": 7, "magnetic_order": "none"}, "notes_on_the_results": {"notes": ["Charges from +1 to −1 were calculated, in a supercell of 64 atoms whose images lie 10.3 Å apart. There, at one mean-value k-point, away from Γ, VASP relaxed ten defect structures with PBEsol, and then, with r²SCAN, the best at each charge that the defect held. A relaxation stops, often at its first step in the second functional, once it is predicted to gain under 4 meV more in the first or 8 meV in the second, and that gain is counted. One that runs out of steps may have up to 50 meV left. The size correction (after Kumagai and Oba) uses a static permittivity of 12.6 to 12.7 by axis. Of three sites it is on the one that is lowest at a charge of +1, by 0.04 and 0.07 eV in PBEsol. Its other charges were started only there, and on another site its levels may differ. Of the ten sites that Ge has, only three were calculated.", "Aligned by the mean electrostatic potential, HSE06's valence-band top lies 0.22 eV below r²SCAN's, and its conduction-band bottom 0.11 eV above r²SCAN's, whose gap is 0.75 eV with the supercell's settings. Unless it is said below, a deep level stays put while those edges move, so its depth changes by that edge's shift.", "The level (+1/0) is shallow: no deeper state of its electron was found by a search that began in PBEsol, and a hydrogen-like model with a calculated band mass of 0.28 free-electron masses binds it by roughly 0.024 eV.", "At a charge of +1, it has 1 Si at 2.56 Å and 3 Ge at 2.61 Å, where Ge had 1 Si at 2.39 Å and 3 Ge at 2.44 Å.", "These energies put the crystal 7 meV per atom above its competing phases of other formulas, which is within the functional's error, so it is taken as level with them, which narrows the chemical potentials' range or fixes them.", "At a charge of −1 the extra electrons spread widely from each of the search's usual starting structures that settled in PBEsol, whose conduction band lies too low. So four distorted starting structures were relaxed again at a k-point where that band lies 0.53 eV higher. None gave a settled structure with those electrons localised in the gap. A DX centre isn't ruled out.", "The remaining notes are on the crystal's structure and ground state.", "At its size, the gap in r²SCAN is typically 20 to 40% too narrow, by our tests, and can be under half the real one."]}, "run_times": {"this_property": ["Our DFT code, r²SCAN single point (32 atoms, 18 k-points): 14 s on 16 vCPUs (AMD EPYC).", "Our DFT code, HSE06 single point with band energies (32 atoms, 16 k-points, bands at 7 k-points): 7.6 min on 32 vCPUs (AMD EPYC).", "Our DFT code, r²SCAN single point with band energies (32 atoms, 32 k-points, bands at 4 k-points): 20 s on 16 vCPUs (AMD EPYC).", "Our DFT code, r²SCAN DFPT Γ-point phonons, permittivity and Born charges with their ground state (32 atoms, 40 k-points, 105-point k-mesh for the density and further k-points of its own for the field's response): 24 min on 16 vCPUs (AMD EPYC).", "pydefect, finite-size charge corrections, 9 runs: 2 to 3 s each on 4 vCPUs (AMD EPYC), summing to 26 s.", "Its runs, timed or not, include those on the perfect crystal, and any on an element, but not those behind its hull of competing phases."]}}